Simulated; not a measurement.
{"formula": "Sr2InMoO6", "space_group": "P2_1/c", "property": "orbital make-up of the electronic states", "method": {"name": "r²SCAN+U (U = 2.7 eV on Mo), with Löwdin's projections of the states", "program": "our DFT code", "known_error": "In our tests on eleven compounds of Cr to Ni, VASP's U, which acts on other orbitals than our DFT code's, gave the d states 1 to 9 points more of the valence edge, in one made the lowest empty state another band's, and moved the d states' centre up by up to 0.4 eV and the anion's p down by up to 0.6 in the five where those were compared, while another choice of orbitals often changes a share by 10 to 60% of itself."}, "notes": ["Our DFT code projects the states on free atoms' orbitals, made orthogonal by Löwdin's method, and our own script averages over energy, so counts and shares are approximate.", "A shell's centre is the mean energy of the middle 80% of its filled states, over all its element's atoms, and its marks are the means around their 10% and 90% points. Its count includes its share of the bonds, so a formally empty shell has one too.", "What a shell has below the lowest energy that is counted, as in the 2s bands of N, O and F, is left out, so its count can be short.", "Energies are from the valence-band top, and states are counted down to −12 eV, or −17 for In 5s. A shell may have gaps between its marks, so its centre is a mean and needn't be a level. Weight in a distant band can pull a mark far out, and the centre too.", "The U lowers the filled states of the shell that it acts on and raises the empty ones, so these figures depend on its size.", "The shares of the highest filled and the lowest empty state are means over any states that are degenerate with them. Those within 0.3 eV can differ, since a flatter band nearby can outweigh that state.", "The rest of the states lies in shells that aren't named, such as most elements' outer s, or in no orbital, as between the atoms. Most metals' empty p shells aren't projected on, so their neighbours' counts and shares take in part of that weight.", "The empty d shell of Sr is projected on for the shares, and not for the counts.", "The d shell of Sr is wide enough to take in part of the neighbours' states, so its weight in the filled states can be too high.", "These states are calculated without spin–orbit coupling, which would split In 5p.", "The remaining notes are on the crystal's structure and ground state.", "The gap in r²SCAN+U may be too narrow, but a U on Mo or W can also open a gap in a crystal that is really a metal.", "r²SCAN+U can choose the wrong magnetic order, or give one to a crystal that really has none.", "A U can give moments to a compound with one d electron that really has none, as it does the metal SrVO₃, and VO₂, whose ions really pair."], "caution": "The crystal's structure or ground state is in some doubt; see the notes after the results.", "structure": {"cell": {"a": 5.694, "b": 5.74, "c": 9.883, "beta": 124.66}, "sites": [["Sr", "4e", 0.2557, 0.0318, 0.7513], ["In", "2a", 0, 0, 0], ["Mo", "2d", 0.5, 0, 0.5], ["O", "4e", 0.189, 0.0196, 0.2585], ["O", "4e", 0.2663, 0.6988, 0.0321], ["O", "4e", 0.3343, 0.2213, 0.0402]], "relaxed_in": "r²SCAN+U (U = 2.7 eV on Mo)", "starting_structure": "a calculated one from the Alexandria database"}, "values": {"filled_shells": {"In 5s": {"electrons_per_atom": 0.5, "centre_eV": -6.99, "lower_mark_eV": -7.6, "upper_mark_eV": -4.5}, "In 5p": {"electrons_per_atom": 0.7, "centre_eV": -4.98, "lower_mark_eV": -6.3, "upper_mark_eV": -2.8}, "Mo 4d": {"electrons_per_atom": 3.5, "centre_eV": -4.98, "lower_mark_eV": -6.5, "upper_mark_eV": -1.0}, "O 2p": {"electrons_per_atom": 5.1, "centre_eV": -3.56, "lower_mark_eV": -5.9, "upper_mark_eV": -2.1}}, "shares_within_0.3_eV_of_the_valence_band_top_percent": {"Mo 4d": 46, "O 2p": 45, "Sr 4d": 3, "In 5p": 1, "In 5s": 1, "the rest": 4}, "shares_within_0.3_eV_of_the_conduction_band_bottom_percent": {"Mo 4d": 65, "O 2p": 26, "Sr 4d": 3, "In 5p": 1, "In 5s": 1, "the rest": 4}, "shares_of_the_highest_filled_state_percent": {"O 2p": 51, "Mo 4d": 44, "Sr 4d": 1, "the rest": 4}, "shares_of_the_lowest_empty_state_percent": {"Mo 4d": 69, "O 2p": 19, "Sr 4d": 6, "the rest": 5}, "other_spins_edge_below_the_valence_band_top_eV": 1.79, "other_spins_edge_above_the_conduction_band_bottom_eV": 0.58, "top_and_bottom_have_opposite_spins": false}, "ground_state": {"method": "r²SCAN+U", "program": "our DFT code", "energy_above_hull_meV_per_atom": 8, "magnetic_order": "ferromagnetic"}, "notes_on_the_results": {"notes": ["The remaining notes are on the crystal's structure and ground state.", "The electrons with a U may settle in several states, and this is the lowest that a search found in this cell."]}, "run_times": {"this_property": ["Our DFT code, r²SCAN+U single point with density of states, 2 runs (20 atoms, 75 k-points, 700-point k-mesh for the density of states, spin-polarised): 75 to 92 s each on 16 vCPUs (AMD EPYC).", "Of these, the runs added for the analysis of the shells (methods run: r²SCAN+U) used 20 vCPU-minutes.", "Of these, the runs added for the analysis of the band edges (methods run: r²SCAN+U) used 25 vCPU-minutes.", "A calculation may also rest on runs that weren't added for it."]}}